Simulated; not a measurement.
{"formula": "Pb8O5(PO4)2", "space_group": "C2/m", "property": "spin–orbit splittings at the band edges", "method": {"name": "r²SCAN with spin–orbit coupling", "program": "dft", "known_error": "In our tests on 11 semiconductors with no atom heavier than tellurium, r²SCAN's split-off energies were typically 5% under the measured ones (in Carrier and Wei, arXiv:cond-mat/0403409), while its gaps are usually too narrow, and its spin splittings have had only one test against measurement (Sakano et al., arXiv:1205.3005)."}, "notes": ["The bands, and so the gap, were made self-consistent with spin–orbit coupling, with no atom moved.", "The crystal has an inversion, which with time reversal keeps every level twofold, so no band's spins are split.", "Coordinates of k are in the reciprocal axes of the conventional cell.", "The remaining notes are on the crystal's structure and ground state.", "The gap in r²SCAN+rVV10 is typically 20 to 30% too narrow, by our tests.", "With spin–orbit coupling a gap in r²SCAN+rVV10 is usually too narrow, so it needn't be nearer the real one than the gap without."], "caution": "The crystal's structure or ground state is in some doubt; see the notes after the results.", "values": {"r²SCAN_gap_without_the_coupling_eV": 2.51, "r²SCAN_gap_with_the_coupling_eV": 2.37, "valence_top_at": "near k = (0.04, 0.71, −0.5)", "conduction_bottom_at": "Γ", "valence_spin_splitting_meV": 0, "valence_spin_splitting_coefficient_α_eV_Å": 0, "conduction_spin_splitting_meV": 0, "conduction_spin_splitting_coefficient_α_eV_Å": 0}, "structure": {"cell": {"a": 10.632, "b": 10.152, "c": 14.323, "beta": 98.63}, "sites": [["Pb", "4i", 0.0681, 0, 0.2089], ["Pb", "4i", 0.1582, 0, 0.6151], ["Pb", "4i", 0.2441, 0, 0.9889], ["Pb", "4i", 0.4295, 0, 0.8001], ["Pb", "8j", 0.0925, 0.2546, 0.4095], ["Pb", "8j", 0.1899, 0.2414, 0.7969], ["P", "4g", 0, 0.2452, 0], ["P", "4i", 0.3436, 0, 0.4028], ["O", "4i", 0.2004, 0, 0.3614], ["O", "4i", 0.2281, 0, 0.8359], ["O", "4i", 0.3564, 0, 0.5113], ["O", "8j", 0.0289, 0.1425, 0.7094], ["O", "8j", 0.0728, 0.157, 0.9375], ["O", "8j", 0.0961, 0.3314, 0.0646], ["O", "8j", 0.0957, 0.3749, 0.634], ["O", "8j", 0.1919, 0.3564, 0.3069]], "relaxed_in": "r²SCAN+rVV10", "starting_structure": "a measured one from the Crystallography Open Database"}, "ground_state": {"method": "r²SCAN+rVV10", "program": "dft", "energy_above_hull_meV_per_atom": 0, "magnetic_order": "none"}, "notes_on_the_results": {"notes": ["Without the coupling, neither edge is a threefold level that lies clear of the other bands, so no split-off energy is given.", "The remaining notes are on the crystal's structure and ground state.", "The ground state's band edges weren't searched for again with spin–orbit coupling, so its gap with that may be too wide."]}, "run_times": {"this_property": ["r²SCAN single point, 2 runs (46 atoms): 12 s (16 k-points) and 22 s (50 k-points) on 16 vCPUs (AMD EPYC).", "r²SCAN single point with band energies, 2 runs (46 atoms, 16 k-points): 17 s (bands at 14 k-points) and 26 s (bands at 52 k-points) on 16 vCPUs (AMD EPYC).", "r²SCAN+SOC single point with band energies (46 atoms, 16 k-points, with a search for the band edges over many further k-points): 53 s on 16 vCPUs (AMD EPYC).", "Together these used 35 vCPU-minutes."]}}